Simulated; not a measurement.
{"step": "CH3NHCH2* → CH3NHCH* + H*", "face": "CoSi₂(110)", "about": "Part of a network of reactions for the thermal atomic layer deposition of CoSi2 on itself. The slab was cut from the crystal at rev-vdW-DF2's lattice (a = 5.349 Å), and is 7.6 Å thick, with its lowest 60% of atoms held and Co and Si outermost. In rev-vdW-DF2 its surface energy is 16% above that of the lowest face that was tried, (111), at chemical potentials midway between those of the film's equilibria with its two neighbouring solids. In rev-vdW-DF2's tests of this slab with Cl, CO and an adatom, a finer k-mesh than the energies' moved an energy of adsorption by up to 0.03 eV (1.8%), a wider cell (where the site was the same) by 0.02 eV (1.3%), and more held layers by 0.03 eV (1.8%), where the percentages are of those energies' mean size.", "method": "Plane-wave PAW DFT in our DFT code. rev-vdW-DF2 made the structures and vibrations, from starts that learned potentials proposed, and r²SCAN+rVV10, optB88-vdW and RPBE are single points on those structures. optB88-vdW is close kin to rev-vdW-DF2, so their agreement shows little, and RPBE has no dispersion, so it binds large fragments too weakly. A star marks what is adsorbed. Each fragment is alone in its cell on a clean face, where a film that grows is crowded and rough. Energies are electronic, with no zero-point energy unless they say so. The slab is Co30Si60, with its lowest 54 atoms held, in a cell of 1.21 nm² by 25 Å, with a dipole correction. Its k-mesh is 2×2 shifted for structures and 3×3 shifted for energies, which are extrapolated from a Gaussian smearing of 0.2 eV. Each energy had a search for lower electronic states. rev-vdW-DF2's also tested for a magnet, and the other methods have spin only where it found one. Wavenumbers are with the slab held still, so by the reduced mass the stretch of a bond to one of its atoms is too low, by up to about half where that atom is much the lighter. Reactants and products are each at their lowest found, and apart, from runs that aren't among those timed here. Atoms count as bonded within 1.22 times the sum of their covalent radii plus 0.1 Å, and hollows of different stacking aren't told apart.", "search": "The learned potential PET-MAD began 18 scans and 40 guesses with the bonds half made, and refined the lowest, which it also tried at 24 other places. Another learned potential climbed from 32 copies of the lowest tops. DFT tried 4 of the lowest paths, and a lower one may exist. Moves between sites and conformers are taken to be faster than the step. One calculator jumped between all these structures, which is the likely cause of any warning on its trajectory's energy.", "known_errors": ["Against 15 barriers of small molecules on Ru, Rh, Ir and NiAl, derived from measurements (three are those of functionals that match molecular beams, one of them RPBE), the mean absolute error was 0.41 eV (46% of the mean size) in rev-vdW-DF2, 0.50 (55%) in r²SCAN+rVV10, 0.35 (39%) in optB88-vdW and 0.16 (18%) in RPBE. On average rev-vdW-DF2 put the 7 from the gas 0.56 eV (77%) too low, the 5 splittings on the surface 0.29 eV (31%) too low and the 3 recombinations 0.28 eV (22%) too high. In rev-vdW-DF2, 29 differences between them of over 0.2 eV (0.87 on average) were 58% off, and 86% had the right sign. So rev-vdW-DF2 missed our pass mark (0.2 eV and 25%, with differences under 50% off and 85% right in sign). RPBE met it. Trends between faces are barely tested. No measured case had a halogen, a precursor or a large ligand, or was on Mo or a silicide.", "A random 162 steps were searched again on PET-MAD alone, about three times as hard and from another seed. In rev-vdW-DF2 its top was over 0.1 eV lower (about 14% of a typical barrier) in 24, and that much higher in 11. Only 10 of the lower ones were converged saddles that lead to the products, and those were at most 0.5 eV lower.", "As a test of the program alone, VASP made r²SCAN+rVV10 single points on the same structures for 1099 steps of smaller fragments without spin. Its barriers differed from our DFT code's by a mean 0.004 eV (0.6% of their mean size), and by at most 0.03."], "outcome": "The top is a saddle that was converged on DFT's forces, with a negative curvature along its mode. DFT relaxations from its two sides gave the structures before and after it. Those could stop at 0.05 eV/Å, so either may be a shelf and no true minimum.", "top_above_the_reactants_eV": {"rev-vdW-DF2": 1.15, "r²SCAN+rVV10": 1.12, "optB88-vdW": 1.27, "RPBE": 1.23, "range": "0.15 eV, 13% of their mean size (0.15 eV without RPBE)"}, "reaction_energy_eV": {"rev-vdW-DF2": 0.35, "r²SCAN+rVV10": 0.23, "optB88-vdW": 0.44, "RPBE": 0.34, "range": "0.21 eV, 62% of their mean size (0.21 eV without RPBE)", "signs": "agree"}, "rates": {"about": "By transition-state theory, at kT/h over the highest in free energy of the top and the two sides, with no tunnelling, diffusion or count of equivalent paths. Where two fragments meet, a constant is per site, and is to be multiplied by both coverages. The adsorbate's atoms vibrate harmonically on a rigid slab, with imaginary modes and those under 50 cm⁻¹ raised to that, which understates the entropy of what is loosely bound.", "°C": [200, 300, 400], "forward": {"rev-vdW-DF2_zero_point_change_to_the_top_eV": -0.18, "rev-vdW-DF2_prefactor_over_the_top_at_300_°C_per_s": "7.8e+12", "log10_rate_constant_per_s": {"rev-vdW-DF2": [2.5, 4.4, 5.7], "r²SCAN+rVV10": [2.9, 4.7, 6.0], "optB88-vdW": [1.3, 3.4, 4.9], "RPBE": [1.6, 3.7, 5.1], "range": [1.6, 1.3, 1.1], "range_without_RPBE": [1.6, 1.3, 1.1]}}, "backward": {"rev-vdW-DF2_zero_point_change_to_the_top_eV": -0.05, "rev-vdW-DF2_prefactor_over_the_top_at_300_°C_per_s": "6.7e+12", "log10_rate_constant_per_s": {"rev-vdW-DF2": [4.8, 6.3, 7.3], "r²SCAN+rVV10": [3.9, 5.5, 6.6], "optB88-vdW": [4.5, 6.0, 7.0], "RPBE": [3.8, 5.4, 6.5], "range": [1.0, 0.9, 0.8], "range_without_RPBE": [0.9, 0.8, 0.7]}}}, "in_rev-vdW-DF2": {"apart": {"CH3NHCH2*": "C to 1 Si; N to 1 Si", "CH3NHCH*": "C to 1 Co and 1 Si; N to 1 Co", "H*": "H to 1 Co and 1 Si"}, "along_the_path": {"before": {"eV_against_the_top_on_the_structures_mesh": -1.17, "parting_C1–H2_Å": 1.1, "bonded": "C to 1 Si; N to 1 Si"}, "top": {"eV_against_the_top_on_the_structures_mesh": 0.0, "parting_C1–H2_Å": 1.68, "bonded": "C to 1 Co and 1 Si; H to 1 Co and 1 Si; N to 1 Si"}, "after": {"eV_against_the_top_on_the_structures_mesh": -0.07, "parting_C1–H2_Å": 2.13, "bonded": "C to 1 Co and 1 Si; H to 1 Co and 1 Si; N to 1 Si"}}, "at_the_top": {"bonds_to_the_slab_Å": {"C1–Si(s)": [1.84], "C1–Co(s)": [2.19], "H2–Co(s)": [1.58], "H2–Si(s)": [1.88], "N4–Si(s)": [2.08]}, "own_bonds_Å": {"C1–H3": 1.1, "C1–N4": 1.49, "N4–H5": 1.04, "N4–C6": 1.48, "C6–H7": 1.1, "C6–H8": 1.1, "C6–H9": 1.1}, "bader_charge_e": -1.06, "bader_charges_e": {"C1": -0.55, "H2": -0.18, "H3": 0.05, "N4": -1.13, "H5": 0.36, "C6": 0.29, "H7": 0.03, "H8": 0.04, "H9": 0.04}, "work_function_eV": {"clean": 5.09, "with_it": 4.32}, "d_band_centre_of_the_bonded_atoms_when_clean_eV": -1.17, "largest_move_of_a_slab_atom_Å": 0.27, "wavenumbers_cm-1": "766i 75 149 225 233 308 375 499 609 664 811 864 994 1019 1112 1145 1226 1358 1396 1435 1446 1628 2945 3022 3025 3035 3052", "structure_Å": "C1 0.00 0.00 1.41; H2 0.29 -1.64 1.16; H3 -0.55 0.04 2.35; N4 1.43 0.36 1.60; H5 2.05 -0.47 1.57; C6 1.67 1.09 2.87; H7 1.34 0.47 3.72; H8 1.10 2.03 2.86; H9 2.74 1.31 2.96; Co(s) -0.89 -1.53 0.12; Si(s) -0.67 0.81 -0.11; Si(s) 0.93 -2.99 0.02; Si(s) 2.17 1.44 -0.02"}}, "run_times": ["a search for a fragment's poses with the learned potential PET-MAD (99 atoms): 548 s on 16 vCPUs (AMD EPYC).", "a search for a step's saddles with the learned potential PET-MAD (99 atoms): 1,263 s on 16 vCPUs (AMD EPYC).", "rev-vdW-DF2 search for a saddle and its ends in our DFT code, with the learned potential PET-MAD choosing the steps, 2 runs (99 atoms): 495 to 1,079 s each on 16 vCPUs (Intel Xeon).", "rev-vdW-DF2 relaxation of a slab in our DFT code (90 atoms): 25 s on 16 vCPUs (AMD EPYC).", "rev-vdW-DF2 single point on a slab in our DFT code, with a search for lower electronic states, 3 runs (90 to 99 atoms): 59 to 470 s each on 16 vCPUs (AMD EPYC, Intel Xeon).", "r²SCAN+rVV10 single point on a slab in our DFT code, with a search for lower electronic states, 2 runs (90 to 99 atoms): 132 to 144 s each on 16 vCPUs (AMD EPYC).", "optB88-vdW single point on a slab in our DFT code, with a search for lower electronic states, 2 runs (90 to 99 atoms): 91 to 154 s each on 16 vCPUs (Intel Xeon).", "RPBE single point on a slab in our DFT code, with a search for lower electronic states, 2 runs (90 to 99 atoms): 38 to 74 s each on 16 vCPUs (AMD EPYC, Intel Xeon).", "searches for saddles and their ends with a learned potential, and not DFT (99 atoms): 22 s on one shared H100.", "rev-vdW-DF2 force constants of an adsorbate by finite differences in our DFT code, 2 runs (99 atoms): 387 to 438 s each on 16 vCPUs (AMD EPYC)."]}